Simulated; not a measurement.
{"formula": "Sr2Ni3Zn2", "space_group": "C2/m", "property": "optical response and colour of a metal", "method": {"name": "r²SCAN", "program": "dft", "known_error": "In our tests on 21 metals, its reflectance near 633 nm missed the measured one by 4 percentage points in the median, but by 19 to 28 in copper, TiN and AuAl₂, and in an earlier test by 38 in VN."}, "notes": ["The spectrum is that of independent particles, without local fields or spin–orbit coupling. The free electrons' damping isn't calculated, but taken as 0.1 eV. The transitions between bands are smeared by 0.1 eV, and their lifetimes, which would smooth peaks and dips, are left out.", "A reflectance is a flat surface's at normal incidence, and the colour is that of its mirror reflection in daylight. They and ε are means over polarisations. The film is free-standing and has that mean ε, and the sunlight is AM1.5G. The sphere is far smaller than the wavelength, and a value for a range is a mean over photon energy.", "The lowest plasmon is taken as the first energy at which ε₁ rises through zero with an ε₂ under 2, or under 5 if that zero is sharp. The strongest peak of energy loss can lie far higher."], "values": {"unscreened_plasma_energy_of_free_electrons_eV": 3.25, "least_unscreened_plasma_energy_over_polarisations_eV": 2.39, "polarisation_of_plasmon_and_onset": "in the direction in which the crystal conducts best", "lowest_plasmon_eV": 6.25, "interband_onset_eV": null, "reflectance_percent": {"450 nm": 54, "550 nm": 55, "633 nm": 56, "650 nm": 57}, "permittivity_at_633_nm": {"ε1": -5.6, "ε2": 14}, "interband_ε2": {"0.5 eV": 53, "0.75 eV": 38, "1 eV": 35, "1.25 eV": 28, "1.5 eV": 22, "2 eV": 13, "3 eV": 8.3, "5 eV": 3.0}, "plasmonic_quality_−ε1/ε2_at_633_nm": 0.4, "colour_CIELAB": {"L*": 79, "a*": 0, "b*": 1, "C*": 1}, "sunlight_absorbed_by_an_opaque_piece_percent": 42, "daylight_through_a_10_nm_film_percent": 31, "width_of_hyperbolic_range_eV": 0.0, "absorption_of_a_small_sphere_in_water_um2_per_um3": {"400 to 700 nm": 20, "700 to 1350 nm": 5.5}, "mean_interband_ε2_from_800_to_2500_nm": 33}, "structure": {"cell": {"a": 11.164, "b": 4.094, "c": 6.531, "beta": 103.16}, "sites": [["Sr", "4i", 0.3245, 0, 0.2881], ["Ni", "2a", 0, 0, 0], ["Ni", "4i", 0.0485, 0, 0.3653], ["Zn", "4i", 0.418, 0, 0.816]], "relaxed_in": "r²SCAN", "starting_structure": "a calculated one from the Alexandria database"}, "ground_state": {"method": "r²SCAN", "program": "dft", "energy_above_hull_meV_per_atom": 55, "magnetic_order": "none"}, "notes_on_the_results": {"notes": ["The free electrons' plasma energy is 3.25 eV (4.1 along b, 3.0 at 5° from c and 2.4 nearly perpendicular to the bc plane). The plasmon is given for light polarised in the direction in which the crystal conducts best. With the transitions between bands, the lowest plasmon lies at 6.25 eV, where that polarisation's ε₁ rises through zero and ε₂, with the free electrons' part, is 1.4.", "For light polarised in the direction in which the crystal conducts best, the ε₂ of the transitions between bands is already over 1 at 0.3 eV, the lowest energy that is looked at, so no onset is given. A clear window, in which it stays under 1 just above the plasmon, is looked for only where the plasmon lies under 5 eV.", "At 633 nm, by axis, ε is −11 + 17i along c, −9.1 + 15i along b and 3.3 + 10i perpendicular to the bc plane. Depending on the polarisation, the reflectance runs from 38 to 66%, a contrast of 28 points.", "Between 0.5 and 5 eV, a small sphere of it in water absorbs with its most prominent peak at 4.81 eV, where its cross-section for each volume is 166 μm² per μm³ and ε is −3.1 + 1.7i for the polarisation that absorbs most. The sphere's plasmon needs ε₁ near −3.5 and a small ε₂.", "From 0.50 eV to 3.92 eV, ε₁ is negative for one polarisation and positive for another, and that is the widest of several such stretches. But to count as hyperbolic it has to be larger in size than ε₂ in both, and no such range is 0.05 eV wide. Within that stretch it comes nearest at 0.72 eV, where ε is −27 + 46i along b and 11 + 23i nearly perpendicular to the bc plane."]}, "run_times": {"this_property": ["r²SCAN single point with independent-particle optics (7 atoms, 432 k-points, 117 bands, k·p interpolation between the k-points): 2.2 min on 4 vCPUs (AMD EPYC)."]}}